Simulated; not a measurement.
{"formula": "NaCdPO4", "space_group": "Pnma", "property": "band gap under pressure", "method": {"name": "r²SCAN, from cells of slightly less and more volume with the shape and atoms relaxed, at 0 K", "program": "dft", "known_error": "In our tests of r²SCAN on nine mostly stiff crystals without moments, the gap's dE/d ln V was on average 1.0 eV from the measured one and its dE/dP 7 meV per GPa, though a soft crystal's error per GPa can be many times that."}, "notes": ["The remaining notes are on the crystal's structure and ground state.", "The gap in r²SCAN is typically 20 to 30% too narrow, by our tests."], "structure": {"cell": {"a": 10.86, "b": 6.512, "c": 5.042}, "sites": [["Na", "4a", 0, 0, 0], ["Cd", "4c", 0.2149, 0.25, 0.4825], ["P", "4c", 0.3975, 0.25, 0.9302], ["O", "4c", 0.0306, 0.25, 0.677], ["O", "4c", 0.3946, 0.25, 0.234], ["O", "8d", 0.1698, 0.5615, 0.3065]], "relaxed_in": "r²SCAN", "starting_structure": "a calculated one from the Materials Project"}, "values": {"gap_slope_with_pressure_meV_per_GPa": 59.3, "gap_slope_with_log_volume_eV": -5.18, "least_direct_gap_slope_with_log_volume_eV": -5.18, "hydrostatic_bulk_modulus_GPa": 87.4}, "ground_state": {"method": "r²SCAN", "program": "dft", "energy_above_hull_meV_per_atom": 0, "band_gap_eV": 3.75, "magnetic_order": "none"}, "notes_on_the_results": {"notes": ["With 2% less and more volume (steps of 0.02 in ln V), and the shape and atoms relaxed, the pressure changes by +1.82 and −1.67 GPa, which is a bulk modulus of 87.4 GPa. Each 1% of volume changes a by 0.40%, b by 0.27% and c by 0.33%.", "The r²SCAN gap changes by +103 meV when squeezed and by −105 meV when stretched, so dE/d ln V is −5.18 eV and dE/dP is 59.3 meV per GPa.", "The gap stays direct, so the least direct gap has nearly the same slope."]}, "run_times": {"this_property": ["r²SCAN relaxation in a fixed cell, 8 runs (28 atoms, 108 k-points): from 19 s (2 steps) to 45 s (5 steps) on 16 vCPUs (Intel Xeon), summing to 3.8 min.", "r²SCAN single point with band energies, 3 runs (28 atoms, 36 k-points): from 13 s (bands at 39 k-points) to 22 s (bands at 28 k-points) on 16 vCPUs (Intel Xeon), summing to 49 s.", "Together these used 74 vCPU-minutes."]}}